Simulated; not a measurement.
{"formula": "K3BiZn2O6", "space_group": "C2/m", "property": "band gap", "method": {"name": "HSE06, without phonons or spin–orbit coupling, but for the values that name the coupling", "program": "dft", "known_error": "In our tests on 31 oxides and halides of Zn, Cd, Ga, In, Ge, Sn or Sb, HSE06's gap was nearly always narrower than the measured one, by 0.55 eV on average."}, "notes": ["HSE06's band edges were sought on its k-mesh, at points where the ground state's bands lie at or near their edges, and where its own levels pointed to a narrower gap. So a place that symmetry doesn't fix is usually taken from those bands, and is only rough.", "The change that spin–orbit coupling makes to the gap is from HSE06 made self-consistent with it.", "Coordinates of k are in the reciprocal axes of the conventional cell."], "values": {"band_gap_eV": 2.9, "gap_type": "indirect", "valence_top_at": "near k = (0.63, 0, 0)", "conduction_bottom_at": "Γ", "least_direct_gap_eV": 3.05, "least_direct_gap_at": "Γ", "band_gap_with_spin_orbit_eV": 2.93, "least_direct_gap_with_spin_orbit_eV": 3.08}, "structure": {"cell": {"a": 5.575, "b": 9.713, "c": 6.329, "beta": 106.79}, "sites": [["K", "2a", 0, 0, 0], ["K", "4g", 0, 0.3251, 0], ["Bi", "2d", 0, 0.5, 0.5], ["Zn", "4h", 0, 0.1664, 0.5], ["O", "4i", 0.2371, 0, 0.687], ["O", "8j", 0.2255, 0.3374, 0.6818]], "relaxed_in": "r²SCAN", "starting_structure": "a calculated one from the Alexandria database"}, "ground_state": {"method": "r²SCAN", "program": "dft", "energy_above_hull_meV_per_atom": 32, "band_gap_eV": 1.82, "band_gap_with_spin_orbit_eV": 1.84, "magnetic_order": "none"}, "run_times": {"this_property": ["HSE06 single point with band energies, 2 runs (12 atoms, bands at 1 k-point): 9 s (3×3×3 k-mesh) and 23 s (4×4×4 k-mesh) on 16 vCPUs (Intel Xeon).", "HSE06+SOC single point with band energies (12 atoms, 3×3×3 k-mesh, bands at 1 k-point): 28 s on 16 vCPUs (AMD EPYC).", "Together these used 16 vCPU-minutes."]}}